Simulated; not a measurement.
{"formula": "TaRuAs", "space_group": "F-43m", "property": "phonon spectrum", "method": {"name": "harmonic phonons by finite displacements in r²SCAN", "program": "The DFT code for the forces and phonopy 4.13 for the interpolation, with our own scripts for the force constants and sums", "known_error": "In our tests of r²SCAN on insulators without moments, the highest optical frequency at Γ, without any longitudinal shift, was typically 1.3% from the measured one (91 crystals) and the entropy at 298 K 1.2% (62), with nine in ten within about 6 and 4%, but one soft polar mode was 30% too low."}, "notes": ["The force constants are from frozen waves at 8 distinct wavevectors, on a superlattice that is at least 16 Å across.", "The LO–TO splitting is from Born charges and ε∞ found by perturbation theory with r²SCAN.", "The optical frequencies at Γ are without the shift of the longitudinal modes.", "The sums over the modes are given whether or not the crystal survives to each temperature, and leave out anharmonicity and thermal expansion.", "An instability between the calculated wavevectors could be missed, as could a weak one to a uniform strain.", "The Debye temperature is that of a Debye spectrum with the same mean frequency, and can lie far from the usual one, which rests on the sound waves.", "The dispersion's lines are in the reciprocal axes of the conventional cell, and run from Γ up to the wave that doubles the primitive cell. A point with * is interpolated, which is least sure for the lowest branches, and can make a real mode imaginary. At ζ = 0 the longitudinal modes have their shift for that direction.", "The values leave out spin–orbit coupling."], "structure": {"cell": {"a": 5.934}, "sites": [["Ta", "4a", 0, 0, 0], ["Ru", "4c", 0.25, 0.25, 0.25], ["As", "4b", 0.5, 0.5, 0.5]], "relaxed_in": "r²SCAN", "starting_structure": "a calculated one from the Alexandria database"}, "values": {"has_imaginary_modes": false, "highest_frequency_cm-1": 305, "optical_frequencies_at_gamma_cm-1": [179, 179, 179, 244, 244, 244], "highest_longitudinal_frequency_at_gamma_cm-1": 305, "frequencies_at_zone_boundary_cm-1": {"L": [101, 101, 173, 173, 177, 211, 238, 238, 251], "X": [137, 140, 140, 160, 160, 224, 235, 235, 271]}, "dispersion_cm-1": {"(ζ, 0, 0)": {"ζ = 0": [0, 0, 0, 179, 179, 183, 244, 244, 305], "ζ = 1/4*": [38, 38, 69, 179, 184, 184, 241, 241, 304], "ζ = 1/2": [77, 77, 127, 175, 190, 190, 235, 235, 300], "ζ = 3/4*": [113, 113, 141, 180, 180, 200, 234, 234, 285], "ζ = 1": [137, 140, 140, 160, 160, 224, 235, 235, 271]}, "(ζ, ζ, 0)": {"ζ = 0": [0, 0, 0, 179, 179, 183, 244, 244, 305], "ζ = 1/4*": [44, 55, 100, 178, 183, 190, 240, 244, 296], "ζ = 1/2": [92, 111, 154, 171, 189, 202, 234, 241, 267], "ζ = 3/4*": [132, 136, 148, 159, 175, 220, 234, 237, 258], "ζ = 1": [137, 140, 140, 160, 160, 224, 235, 235, 271]}, "(ζ, ζ, ζ)": {"ζ = 0": [0, 0, 0, 179, 179, 183, 244, 244, 305], "ζ = 1/8*": [29, 29, 64, 180, 180, 185, 244, 244, 301], "ζ = 1/4": [60, 60, 120, 181, 181, 192, 241, 241, 289], "ζ = 3/8*": [88, 88, 161, 178, 178, 201, 239, 239, 268], "ζ = 1/2": [101, 101, 173, 173, 177, 211, 238, 238, 251]}}, "density_of_states": {"bin_width_cm-1": 20, "percent_of_modes": [0, 0, 1, 2, 4, 8, 8, 9, 12, 14, 6, 17, 9, 4, 3, 0]}, "mean_frequency_cm-1": 184, "mean_frequency_by_element_cm-1": {"Ta": 149, "Ru": 210, "As": 193}, "debye_temperature_of_the_mean_frequency_K": 353, "widest_gap_cm-1": 0, "zero_point_energy_meV_per_atom": 34.2, "vibrational_free_energy_meV_per_atom": {"50 K": 34, "100 K": 31, "200 K": 15, "298 K": -11, "600 K": -136, "1000 K": -359}, "vibrational_entropy_J_per_K_mol_atoms": {"50 K": 2.0, "100 K": 8.7, "200 K": 21.4, "298 K": 30.4, "600 K": 47.2, "1000 K": 59.8}, "isochoric_heat_capacity_J_per_K_mol_atoms": {"50 K": 5.1, "100 K": 14.4, "200 K": 21.4, "298 K": 23.2, "600 K": 24.5, "1000 K": 24.8}, "isochoric_specific_heat_at_298_K_J_per_g_K": 0.195, "mean_on_site_force_constant_N_per_m": {"Ta": 261, "Ru": 284, "As": 173}, "rms_displacement_along_one_axis_at_298_K_Å": {"Ta": 0.056, "Ru": 0.057, "As": 0.064}, "rms_displacement_along_one_axis_at_0_K_Å": {"Ta": 0.027, "Ru": 0.031, "As": 0.036}}, "ground_state": {"method": "r²SCAN", "program": "dft", "energy_above_hull_meV_per_atom": 0, "magnetic_order": "none"}, "notes_on_the_results": {"notes": ["The zone's boundary is listed only where a wave doubles the cell. The softest mode there has 59% of its kinetic energy on Ta, 30% on Ru and 12% on As, and moves the atoms mostly across the wavevector.", "The spectrum has no gap wider than 6 cm⁻¹.", "The remaining notes are on the crystal's structure and ground state.", "At its size, the gap in r²SCAN is typically 20 to 40% too narrow, by our tests, and can be under half the real one."]}, "run_times": {"this_property": ["r²SCAN single point, 8 runs: from 8 s (3 atoms, 1,024 k-points) to 40 s (6 atoms, 512 k-points) on 4 vCPUs (AMD EPYC), summing to 3.9 min.", "r²SCAN single point, 16 runs (12 atoms, 256 k-points): 20 to 33 s each on 16 vCPUs (AMD EPYC), summing to 6.8 min.", "r²SCAN DFPT permittivity and Born charges with their ground state (3 atoms, 432 k-points, further k-points of its own for the field's response): 14 s on 4 vCPUs (AMD EPYC).", "phonopy, phonon spectrum and thermal properties from given force constants (3 atoms): 2 s on 4 vCPUs (AMD EPYC).", "phonopy, phonon density of states from given force constants (3 atoms): 2 s on 4 vCPUs (AMD EPYC).", "phonopy, phonon dispersion from given force constants (3 atoms): 2 s on 4 vCPUs (AMD EPYC).", "Together these used 2.1 vCPU-hours."]}}